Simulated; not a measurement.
{"formula": "La3AgSiSe7", "space_group": "P6_3", "property": "point defect", "of": {"defect": "Mn on La's site"}, "method": {"name": "DD-RSH-CAM supercell at one k-point, with the atoms held where r²SCAN left them after a search in PBEsol, and corrected for its size", "program": "VASP 6.6.1, with our DFT code for the band gap and the permittivities, and pydefect 0.10.1 for the correction", "known_error": "Only four levels of V to Ni in semiconductors were checked, which were 0.5 eV from measured ones on average and up to 1.2."}, "notes": ["Charges from +5 to −2 were calculated, in a supercell of 48 atoms whose images lie 10.9 Å apart. There, at one mean-value k-point, away from Γ, VASP relaxed 52 defect structures with PBEsol, and then, with r²SCAN, the best at each charge that the defect held. A relaxation stops, often at its first step in the second functional, once it is predicted to gain under 4 meV more in the first or 8 meV in the second, and that gain is counted. One that runs out of steps may have up to 50 meV left. The size correction (after Kumagai and Oba) uses a static permittivity of 15.5 to 16.1 by axis.", "Only the nearest neighbours are listed, so longer bonds may be left out.", "The remaining notes are on the crystal's structure and ground state.", "r²SCAN puts Cu's and Ag's filled d levels too high, so such a compound's gap is typically 0.6 to 1.1 eV too narrow, and can close."], "caution": "Some of these results are doubtful; see the notes after them.", "structure": {"cell": {"a": 10.9, "c": 6.103}, "sites": [["Ag", "2a", 0, 0, 0], ["La", "6c", 0.1247, 0.3578, 0.4606], ["Si", "2b", "1/3", "2/3", 0.8696], ["Se", "2b", "1/3", "2/3", 0.2381], ["Se", "6c", 0.0916, 0.266, 0.9745], ["Se", "6c", 0.1125, 0.5884, 0.7249]], "relaxed_in": "r²SCAN", "starting_structure": "a measured one from the Crystallography Open Database"}, "values": {"host_band_gap_eV": 2.53, "stable_charges": [5, 0, -1], "further_charges_may_be_stable": true, "transition_levels": [{"charges": "+5/0", "above_valence_band_eV": 0.07, "below_conduction_band_eV": 2.45}, {"charges": "0/-1", "above_valence_band_eV": 0.28, "below_conduction_band_eV": 2.25}]}, "ground_state": {"method": "r²SCAN", "program": "our DFT code", "energy_above_hull_meV_per_atom": 0, "magnetic_order": "none"}, "notes_on_the_results": {"notes": ["VASP then ran DD-RSH-CAM on eight of the defect's structures and on the perfect cell, with the atoms held. Those are the states that were stable in r²SCAN or might become so, with any other spin that lay lowest in PBEsol but that neither of the two could hold, and the hybrid hasn't tested any other charge. The valence-band top is the perfect cell's highest level, moved by r²SCAN's step from its k-point to the true top, and the gap of 2.5 eV is DD-RSH-CAM's by our DFT code. DD-RSH-CAM's share of exact exchange falls from 100% at short range to 13% at long range, which is the inverse of the crystal's electronic permittivity, and is half way between at 0.4 Å.", "As the Fermi level rises through the gap, the defect's charge goes from +5 to 0, then −1. (+5/0) lies 0.07 eV above the valence-band top and 2.45 eV below the conduction-band bottom. It takes more than one electron at once (negative U), and there the charge +4 lies 0.61 eV higher, +3 lies 0.15 eV higher, +2 lies 0.04 eV higher and +1 lies 0.18 eV higher. (0/−1) lies 0.28 eV above the valence-band top and 2.25 eV below the conduction-band bottom.", "Counting from the valence-band top, the study from r²SCAN's energies, in HSE06's gap of 2.4 eV, has (+2/0) at 0.04 eV; (0/−1) at 0.48 eV. That puts (+2/0) 2.32 eV and (0/−1) 1.88 eV below HSE06's conduction-band bottom.", "At a charge of +5, with three unpaired electrons and 79% of the atoms' spin on one Mn, it has 6 Se at 2.46 to 2.60 Å, where La had 8 Se at 3.05 to 3.27 Å and 1 Ag at 3.44 Å (of which 1 Ag is now 3.69 Å away and 2 Se are now 3.74 to 3.80 Å away), and lies 0.9 Å off the site, and one Se atom has moved 2.1 Å towards the defect's site, and two Se have formed a bond of 2.39 Å. At a charge of 0, with four unpaired electrons and 87% of the atoms' spin on one Mn, it has 5 Se at 2.62 to 2.72 Å, where La had 8 Se at 3.05 to 3.27 Å and 1 Ag at 3.44 Å (of which 1 Ag is now 3.91 Å away and 3 Se are now 3.79 to 4.14 Å away), and lies 0.9 Å off the site. At a charge of −1, with five unpaired electrons and 99% of the atoms' spin on one Mn, it has 5 Se at 2.63 to 2.90 Å, where La had 8 Se at 3.05 to 3.27 Å and 1 Ag at 3.44 Å (of which 1 Ag is now 3.97 Å away and 4 Se are now 3.97 to 4.63 Å away), and lies 1.7 Å off the site.", "At a charge of +3, DD-RSH-CAM leaves a force of 0.8 eV/Å, net of any in the perfect cell, on an atom of a localised state that misses being stable by 0.15 eV, so that state might gain up to some tenths of an eV by relaxing.", "At a charge of +5 at least one starting structure didn't settle, or rearranged the whole cell, and is left out. Where Mn has a partly filled d or f shell, its levels are less sure, since its structures and spins come from semilocal functionals, and a hybrid too can misplace such a shell. Much of the conduction-band bottom lies on La, whose 4f levels r²SCAN misplaces, so the defect's levels are less sure than usual. That near the valence-band top, and at so high a charge, (+5/0) may not lie in the gap at all, given the error of the correction for the cell's size. At a charge of +5 the correction for the cell's size is 1.3 eV. It takes the charge as a point, and hasn't been tested here at so high a charge, so what rests on that state is less sure than usual.", "The remaining notes are on the crystal's structure and ground state.", "Its volume ends 8% larger than in the measured structure from which it began, which is beyond the usual error."]}, "run_times": {"this_property": ["Our DFT code, r²SCAN DFPT permittivity and Born charges with their ground state (24 atoms, 45 k-points, further k-points of its own for the field's response): 64 s on 16 vCPUs (AMD EPYC).", "Our DFT code, RPA@r²SCAN dielectric matrix at one q-point with its ground state (24 atoms, 2 k-points, 2,620 empty bands, 100 eV screening cutoff): 6.3 min on 16 vCPUs (Intel Xeon).", "Our DFT code, DD-RSH-CAM single point (24 atoms, 36 k-points): 5.6 min on 32 vCPUs (Intel Xeon).", "Our DFT code, DD-RSH-CAM's screened stand-in single point with band energies (24 atoms, 36 k-points, bands at 2 k-points): 11 min on 32 vCPUs (Intel Xeon).", "Our DFT code, r²SCAN single point (24 atoms, 36 k-points): 45 s on 4 vCPUs (Intel Xeon).", "Our DFT code, HSE06 single point with band energies (24 atoms, 36 k-points, bands at 2 k-points): 6.8 min on 32 vCPUs (Intel Xeon).", "Our DFT code, r²SCAN single point with band energies (24 atoms, 45 k-points, bands at 4 k-points): 52 s on 4 vCPUs (Intel Xeon).", "Our DFT code, r²SCAN DFPT Γ-point phonons, permittivity and Born charges with their ground state (24 atoms, 45 k-points, further k-points of its own for the field's response): 3.1 min on 16 vCPUs (AMD EPYC).", "pydefect, finite-size charge corrections, 60 runs: 1 to 3 s each on 4 vCPUs, summing to 1.9 min.", "Its runs, timed or not, include those on the perfect crystal, and the semilocal search for the defect's structures."]}}